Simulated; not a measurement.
{"formula": "MgGeTeO6", "space_group": "P-31c", "property": "large polarons", "method": {"name": "r²SCAN, by Fröhlich's model and Feynman's solution of it, from the band masses, the Born charges and the vibrations at Γ", "program": "dft", "known_error": "In our tests on six simple semiconductors and halides, the electrons' coupling lay within 20% of the value that follows from measurements in five (listed by Devreese, arXiv:cond-mat/0004497) and was half of it in CuCl (whose measured phonon we took from memory), and holes, edges of d or f bands and compounds of Pb, Bi or Po weren't tested."}, "notes": ["Spin–orbit coupling is left out. Where an edge is made of the levels of Te, other than s levels, it can change that carrier's mass severalfold, and the other values change with the mass.", "Masses are in electron masses, at the polar phonons' energy from each band edge, and α is the Fröhlich coupling. The model leaves out short-range forces, which can trap a carrier whatever its α.", "Here k is in the reciprocal vectors of the cell that is given.", "The remaining notes are on the crystal's structure and ground state.", "The gap in r²SCAN is typically 20 to 30% too narrow, by our tests."], "structure": {"cell": {"a": 4.969, "c": 9.096}, "sites": [["Mg", "2b", 0, 0, 0], ["Ge", "2c", "1/3", "2/3", 0.25], ["Te", "2d", "2/3", "1/3", 0.25], ["O", "12i", 0.0045, 0.359, 0.1354]], "relaxed_in": "r²SCAN", "starting_structure": "a calculated one from the Alexandria database"}, "values": {"electron_frohlich_coupling": 1.58, "electron_polaron_binding_meV": 123, "electron_polaron_mass_m_e": 0.54, "hole_frohlich_coupling": null, "hole_polaron_binding_meV": null, "hole_polaron_mass_m_e": null, "mean_longitudinal_polar_phonon_meV": 77}, "ground_state": {"method": "r²SCAN", "program": "dft", "energy_above_hull_meV_per_atom": 0, "magnetic_order": "none"}, "notes_on_the_results": {"notes": ["ε∞ is 3.47 and ε₀ is 9.65, and 1/ε∞ − 1/ε₀, as a mean over directions, is 0.185. The longitudinal polar modes that screen most lie between 48 and 95 meV.", "Electrons, at Γ: the conductivity mass is 0.40, and α uses ⟨√m⟩² = 0.39. Summed over the polar modes, α is 1.58, and with a mean phonon of 76 meV the length √(ħ/2mω) is 11.3 Å. The polaron is bound by 123 meV, and its mass is 0.54.", "Holes, at a point near k = (0.61, −0.31, 0.42): the conductivity mass is 5.9, and α uses ⟨√m⟩² = 5.6. Summed over the polar modes, α is 5.75, and with a mean phonon of 78 meV the length √(ħ/2mω) is 3.0 Å. The polaron is bound by 498 meV, and its mass is 64. With the band's anisotropy, the coupling adds to the polaron's mass, to first order, as α = 8.41 would in a round band. By direction and band, the masses run from about 1.3 to 13 or more, so one mass stands for them only roughly. The polaron's binding and mass are unsure, since so strongly coupled a carrier may well trap itself and hop, which a large polaron's model doesn't describe. Many carriers would lie further from the edge than the band was followed, so the conductivity mass and the polaron's mass are rough. None of these numbers for the holes counts as a value, since in r²SCAN another valley at a point near k = (0.3, 0, 0), or a flat stretch of the band, lies within 0.05 eV of their edge, and the model leaves that out.", "Each band within 0.12 eV of an edge is calculated out to 0.4 Å⁻¹ from it, and interpolated smoothly between the calculated directions. The conductivity mass is from the carriers' mean squared speed in those bands, by Boltzmann's weights. Their kT is set to two fifths of the phonons' energy, so that a parabolic band's current would be carried at that energy.", "For the coupling and the range of masses, a band is taken as a parabola in each direction, which understates α and the polaron's mass where it flattens further out. Where it doesn't reach the phonons' energy, the parabola is fitted where it comes nearest to that, and is rough. In the coupling, a split-off band counts by its Boltzmann factor at 300 K, or is left out if it's over 0.04 eV away and flat in some direction. A polaron's mass is the conductivity mass times the factor that Feynman's whole solution gives for the ellipsoid that best fits its band."]}, "run_times": {"this_property": ["r²SCAN DFPT Γ-point phonons, permittivity and Born charges with their ground state (18 atoms, 75 k-points, further k-points of its own for the field's response): 29 s on 16 vCPUs (AMD EPYC).", "r²SCAN single point with band energies, 2 runs (18 atoms, 75 k-points): 7 s (bands at 56 k-points) and 11 s (bands at 197 k-points) on 16 vCPUs (AMD EPYC).", "r²SCAN single point with band energies, 4 runs (18 atoms, 75 k-points): from 8 s (bands at 1 k-point) to 12 s (bands at 23 k-points) on 4 vCPUs (AMD EPYC), summing to 40 s.", "Together these used 15 vCPU-minutes."]}}